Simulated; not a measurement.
{"formula": "Ca4(CN2)N2", "space_group": "Pnma", "property": "large polarons", "method": {"name": "r²SCAN, by Fröhlich's model and Feynman's solution of it, from the band masses, the Born charges and the vibrations at Γ", "program": "dft", "known_error": "In our tests on six simple semiconductors and halides, the electrons' coupling lay within 20% of the value that follows from measurements in five (listed by Devreese, arXiv:cond-mat/0004497) and was half of it in CuCl (whose measured phonon we took from memory), and holes, edges of d or f bands and compounds of Pb, Bi or Po weren't tested."}, "notes": ["Masses are in electron masses, at the polar phonons' energy from each band edge, and α is the Fröhlich coupling. The model leaves out short-range forces, which can trap a carrier whatever its α.", "Here k is in the reciprocal vectors of the cell that is given.", "The remaining notes are on the crystal's structure and ground state.", "The gap in r²SCAN is typically 20 to 30% too narrow, by our tests."], "structure": {"cell": {"a": 11.414, "b": 3.555, "c": 13.841}, "sites": [["Ca", "4c", 0.1133, 0.25, 0.1718], ["Ca", "4c", 0.1403, 0.25, 0.7605], ["Ca", "4c", 0.3764, 0.25, 0.8845], ["Ca", "4c", 0.3797, 0.25, 0.46], ["C", "4c", 0.3603, 0.25, 0.0873], ["N", "4c", 0.2332, 0.25, 0.3154], ["N", "4c", 0.2672, 0.25, 0.0423], ["N", "4c", 0.4543, 0.25, 0.1318], ["N", "4c", 0.5003, 0.25, 0.6167]], "relaxed_in": "r²SCAN", "starting_structure": "a calculated one from the Materials Project"}, "values": {"electron_frohlich_coupling": 1.93, "electron_polaron_binding_meV": 103, "electron_polaron_mass_m_e": 0.86, "hole_frohlich_coupling": 6.27, "hole_polaron_binding_meV": null, "hole_polaron_mass_m_e": null, "mean_longitudinal_polar_phonon_meV": 52}, "ground_state": {"method": "r²SCAN", "program": "dft", "energy_above_hull_meV_per_atom": 0, "magnetic_order": "none"}, "notes_on_the_results": {"notes": ["ε∞ is 4.58 and ε₀ is 14.8, and 1/ε∞ − 1/ε₀, as a mean over directions, is 0.151. The longitudinal polar modes that screen most lie between 24 and 68 meV.", "Electrons, at Γ: the conductivity mass is 0.59, and α uses ⟨√m⟩² = 0.58. Summed over the polar modes, α is 1.93, and with a mean phonon of 52 meV the length √(ħ/2mω) is 11.3 Å. The polaron is bound by 103 meV, and its mass is 0.86.", "Holes, at the zone-boundary point k = (0.5, 0, 0): the conductivity mass is 4.2, and α uses ⟨√m⟩² = 6.1, over 2 bands. Summed over the polar modes, α is 6.27, and with a mean phonon of 52 meV the length √(ħ/2mω) is 3.5 Å. The polaron is bound by 365 meV, and its mass is 90. With the band's anisotropy, the coupling adds to the polaron's mass, to first order, as α = 9.98 would in a round band. The bands' mixing, which is left out, would make the polaron heavier. By direction and band, the masses run from about 1.3 to 43 or more, so one mass stands for them only roughly. The polaron's binding and mass count as no value, since so strongly coupled a carrier may well trap itself and hop, which a large polaron's model doesn't describe. Another valley at the zone-boundary point k = (0, 0.5, 0.5), 0.14 eV further from the gap, is left out. At Γ the valence bands are within 0.03 eV of this edge, which a parabola with that conductivity mass wouldn't be, so the holes' values are rough.", "Each band within 0.12 eV of an edge is calculated out to 0.4 Å⁻¹ from it, and interpolated smoothly between the calculated directions. The conductivity mass is from the carriers' mean squared speed in those bands, by Boltzmann's weights. Their kT is set to two fifths of the phonons' energy, so that a parabolic band's current would be carried at that energy.", "For the coupling and the range of masses, a band is taken as a parabola in each direction, which understates α and the polaron's mass where it flattens further out. Where it doesn't reach the phonons' energy, the parabola is fitted where it comes nearest to that, and is rough. In the coupling, a split-off band counts by its Boltzmann factor at 300 K, or is left out if it's over 0.04 eV away and flat in some direction. A polaron's mass is the conductivity mass times the factor that Feynman's whole solution gives for the ellipsoid that best fits its band."]}, "run_times": {"this_property": ["r²SCAN DFPT Γ-point phonons, permittivity and Born charges with their ground state (36 atoms, 28 k-points, further k-points of its own for the field's response): 89 s on 16 vCPUs (AMD EPYC).", "r²SCAN single point with band energies, 5 runs (36 atoms, 20 k-points): from 9 s (bands at 14 k-points) to 22 s (bands at 56 k-points) on 16 vCPUs (AMD EPYC), summing to 81 s.", "Together these used 45 vCPU-minutes."]}}